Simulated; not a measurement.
{"formula": "NbRh3", "space_group": "Pm-3m", "property": "relaxed structure and ground state", "method": {"name": "LAK", "program": "VASP 6.6.1", "in_general": "The crystal is relaxed with density functional theory in VASP, a plane-wave PAW code, using LAK, a meta-GGA functional, with spin. DFT starts from a learned potential's guess (PET-MAD or PET-OMat) where that lies near the starting structure, and from the starting structure too where the guess goes far. A few collinear magnetic orders are tried wherever a moment survives, and the relaxation keeps the starting symmetry unless such an order lowers it. All this is at 0 K, for perfectly ordered crystals, without zero-point energy, spin–orbit coupling, a Hubbard U or long-range dispersion forces. VASP gives the energies, forces and stresses, and our own optimiser moves the atoms and the cell, with the stress corrected for the finite cutoff."}, "structure": {"cell": {"a": 3.924}, "sites": [["Nb", "1a", 0, 0, 0], ["Rh", "3c", 0, 0.5, 0.5]], "relaxed_in": "LAK", "starting_structure": "a measured one from the Crystallography Open Database", "before_relaxation": {"space_group": "Pm-3m", "cell": {"a": 3.857}, "sites": [["Nb", "1a", 0, 0, 0], ["Rh", "3c", 0, 0.5, 0.5]]}}, "values": {"volume_Å3_per_atom": 15.11, "density_g_per_cm3": 11.04, "formation_energy_eV_per_atom": -0.533, "band_gap_eV": 0.0, "magnetic_order": "none"}, "measured": ["Measured at an unlisted temperature: a = 3.857 Å (Transactions of the Metallurgical Society of AIME 230, 1250, 1964; COD 1539040). The relaxed volume is 5.3% larger."], "notes_on_the_results": {"notes": ["Relaxed NbRh₃: space group Pm-3m, 4 atoms in the primitive cell, 15.11 Å³ per atom, 11.04 g/cm³", "Neighbours: Nb has 12 Rh at 2.77 Å [cuboctahedron]. Rh has 4 Nb at 2.77 Å and 8 Rh at 2.77 Å [cuboctahedron]. The shortest Nb–Nb distance is 3.92 Å.", "Formation energy: −0.533 eV per atom, from bcc Nb (space group Im-3m) and fcc Rh (space group Fm-3m).", "Magnetism: no moments. No lower state came from starting with parallel spins. The first, coarse run had moments, which died in the relaxation.", "Band gap (LAK): none, so it is a metal. The density of states at the Fermi level, averaged over about 0.1 eV, is 0.52 per eV per atom."]}, "run_times": {"this_calculation": ["VASP, LAK single point, 3 runs (4 atoms, light settings): from 47 s (5×5×5 k-mesh, spin-polarised) to 68 s (500 k-points) on 4 vCPUs, summing to 3.0 min.", "The learned potential PET-OMat, finite-difference Hessian to precondition DFT's relaxation, 3 runs (4 atoms): 7 to 9 s each on 4 vCPUs (AMD EPYC), summing to 24 s.", "VASP, LAK relaxation, 2 runs (4 atoms, 500 k-points, spin-polarised, 4 steps): 4.2 to 6.3 min each on 4 vCPUs.", "VASP, LAK relaxation (4 atoms, 2,048 k-points, 3 steps): 1.9 min on 16 vCPUs (AMD EPYC).", "VASP, LAK single point with band energies (4 atoms, 686 k-points, bands at 85 k-points): 2.0 min on 4 vCPUs (AMD EPYC).", "Together these used 93 vCPU-minutes."]}}